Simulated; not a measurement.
{"formula": "YZrRu2", "space_group": "Fm-3m", "property": "plasma frequency and Fermi velocity", "method": {"name": "r²SCAN", "program": "The DFT code and BoltzTraP2 26.3.1", "known_error": "In our tests on 28 metals, its plasma frequencies missed the measured ones by 13% in the median and were mostly too high, most of all in the magnets Fe and FeSn, at 1.7 and 2.6 times the measured."}, "notes": ["BoltzTraP2 interpolated the bands from 104 irreducible k-points. The sums over the Fermi surface are at 300 K, without spin–orbit coupling. The plasma frequency is Drude's, unscreened. All electrons are taken to have one mean free path λ, which isn't calculated. Correlations that make electrons heavier are left out."], "values": {"plasma_frequency_eV": 5.99, "rms_fermi_velocity_1e5_m_per_s": 7.88, "resistivity_times_mean_free_path_1e-16_ohm_m2": 11.2}, "structure": {"cell": {"a": 6.64}, "sites": [["Y", "4a", 0, 0, 0], ["Zr", "4b", 0.5, 0.5, 0.5], ["Ru", "8c", 0.25, 0.25, 0.25]], "relaxed_in": "r²SCAN", "starting_structure": "a calculated one from the Materials Project"}, "ground_state": {"method": "r²SCAN", "program": "dft", "energy_above_hull_meV_per_atom": 40, "magnetic_order": "none"}, "notes_on_the_results": {"notes": ["On their own k-mesh, these sums have 0.40 states per eV and atom at the Fermi level.", "The remaining notes are on the crystal's structure and ground state.", "The crystal lies 40 meV per atom above another structure of this formula, one from OQMD in space group P4/mmm."]}, "run_times": {"this_property": ["r²SCAN single point with band energies, 3 runs (4 atoms, 9×9×9 k-mesh): from 4 s (bands at 45 k-points) to 9 s (bands at 320 k-points) on 4 vCPUs (AMD EPYC), summing to 17 s.", "BoltzTraP2, band interpolation and Boltzmann transport, 2 runs (4 atoms, 3 bands): 10 s (104 irreducible k-points) and 12 s (45 irreducible k-points) on 4 vCPUs (AMD EPYC).", "Together these used 2.6 vCPU-minutes."]}}